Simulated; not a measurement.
{"step": "CH3CH(CH3)NCCH3* → CH3C(CH3)NCCH3* + H*", "face": "NiAl(100)", "about": "Part of a network of reactions for the thermal atomic layer deposition of NiAl on itself. The slab was cut from the crystal at rev-vdW-DF2's lattice (a = 2.881 Å), and is 8.6 Å thick, with its lowest 57% of atoms held and Al outermost. In rev-vdW-DF2 its surface energy is 26% above that of the lowest face that was tried, (110), at chemical potentials midway between those of the film's equilibria with its two neighbouring solids. In rev-vdW-DF2's tests of this slab with Cl, CO and an adatom, a finer k-mesh than the energies' moved an energy of adsorption by up to 0.02 eV (1.4%), a wider cell (where the site was the same) by 0.007 eV (0.4%), and more held layers by 0.03 eV (1.9%), where the percentages are of those energies' mean size.", "method": "Plane-wave PAW DFT in our DFT code. rev-vdW-DF2 made the structures and vibrations, from starts that learned potentials proposed, and r²SCAN+rVV10, optB88-vdW and RPBE are single points on those structures. optB88-vdW is close kin to rev-vdW-DF2, so their agreement shows little, and RPBE has no dispersion, so it binds large fragments too weakly. A star marks what is adsorbed. Each fragment is alone in its cell on a clean face, where a film that grows is crowded and rough. Energies are electronic, with no zero-point energy unless they say so. The slab is Al48Ni36, with its lowest 48 atoms held, in a cell of 1.00 nm² by 27.5 Å, with a dipole correction. Its k-mesh is 2×2 shifted for structures and 3×3 shifted for energies, which are extrapolated from a Gaussian smearing of 0.2 eV. Each energy had a search for lower electronic states. rev-vdW-DF2's also tested for a magnet, and the other methods have spin only where it found one. Wavenumbers are with the slab held still, so by the reduced mass the stretch of a bond to one of its atoms is too low, by up to about half where that atom is much the lighter. Reactants and products are each at their lowest found, and apart, from runs that aren't among those timed here. Atoms count as bonded within 1.22 times the sum of their covalent radii plus 0.1 Å, and hollows of different stacking aren't told apart.", "search": "The learned potential PET-MAD began 18 scans and 40 guesses with the bonds half made, and refined the lowest, which it also tried at 24 other places. Another learned potential climbed from 32 copies of the lowest tops. DFT tried 2 of the lowest paths, and a lower one may exist. Moves between sites and conformers are taken to be faster than the step. One calculator jumped between all these structures, which is the likely cause of any warning on its trajectory's energy.", "known_errors": ["Against 15 barriers of small molecules on Ru, Rh, Ir and NiAl, derived from measurements (three are those of functionals that match molecular beams, one of them RPBE), the mean absolute error was 0.41 eV (46% of the mean size) in rev-vdW-DF2, 0.50 (55%) in r²SCAN+rVV10, 0.35 (39%) in optB88-vdW and 0.16 (18%) in RPBE. On average rev-vdW-DF2 put the 7 from the gas 0.56 eV (77%) too low, the 5 splittings on the surface 0.29 eV (31%) too low and the 3 recombinations 0.28 eV (22%) too high. In rev-vdW-DF2, 29 differences between them of over 0.2 eV (0.87 on average) were 58% off, and 86% had the right sign. So rev-vdW-DF2 missed our pass mark (0.2 eV and 25%, with differences under 50% off and 85% right in sign). RPBE met it. Trends between faces are barely tested. No measured case had a halogen, a precursor or a large ligand, or was on Mo or a silicide.", "A random 162 steps were searched again on PET-MAD alone, about three times as hard and from another seed. In rev-vdW-DF2 its top was over 0.1 eV lower (about 14% of a typical barrier) in 24, and that much higher in 11. Only 10 of the lower ones were converged saddles that lead to the products, and those were at most 0.5 eV lower.", "As a test of the program alone, VASP made r²SCAN+rVV10 single points on the same structures for 1099 steps of smaller fragments without spin. Its barriers differed from our DFT code's by a mean 0.004 eV (0.6% of their mean size), and by at most 0.03."], "outcome": "The top is a saddle that was converged on DFT's forces, with a negative curvature along its mode. DFT relaxations from its two sides gave the structures before and after it. Those could stop at 0.05 eV/Å, so either may be a shelf and no true minimum.", "top_above_the_reactants_eV": {"rev-vdW-DF2": 0.88, "r²SCAN+rVV10": 0.91, "optB88-vdW": 0.91, "RPBE": 0.97, "range": "0.09 eV, 10% of their mean size (0.03 eV without RPBE)"}, "reaction_energy_eV": {"rev-vdW-DF2": 0.33, "r²SCAN+rVV10": 0.41, "optB88-vdW": 0.31, "RPBE": 0.48, "range": "0.17 eV, 44% of their mean size (0.10 eV without RPBE)", "signs": "agree"}, "rates": {"about": "By transition-state theory, at kT/h over the highest in free energy of the top and the two sides, with no tunnelling, diffusion or count of equivalent paths. Where two fragments meet, a constant is per site, and is to be multiplied by both coverages. The adsorbate's atoms vibrate harmonically on a rigid slab, with imaginary modes and those under 50 cm⁻¹ raised to that, which understates the entropy of what is loosely bound.", "°C": [200, 300, 400], "forward": {"rev-vdW-DF2_zero_point_change_to_the_top_eV": -0.14, "rev-vdW-DF2_prefactor_over_the_top_at_300_°C_per_s": "2.5e+12", "log10_rate_constant_per_s": {"rev-vdW-DF2": [4.5, 5.9, 6.9], "r²SCAN+rVV10": [4.1, 5.6, 6.7], "optB88-vdW": [4.2, 5.7, 6.7], "RPBE": [3.6, 5.1, 6.3], "range": [0.9, 0.8, 0.6], "range_without_RPBE": [0.4, 0.3, 0.2]}}, "backward": {"rev-vdW-DF2_zero_point_change_to_the_top_eV": 0.03, "rev-vdW-DF2_prefactor_over_the_top_at_300_°C_per_s": "6.4e+12", "log10_rate_constant_per_s": {"rev-vdW-DF2": [6.6, 7.7, 8.5], "r²SCAN+rVV10": [7.2, 8.1, 8.8], "optB88-vdW": [6.1, 7.3, 8.1], "RPBE": [7.3, 8.2, 8.9], "range": [1.2, 0.9, 0.8], "range_without_RPBE": [1.1, 0.8, 0.7]}}}, "in_rev-vdW-DF2": {"apart": {"CH3CH(CH3)NCCH3*": "C to 2 Al; N to 2 Al", "CH3C(CH3)NCCH3*": "C to 2 Al; N to 2 Al; C to 1 Al", "H*": "H to 1 Al"}, "along_the_path": {"before": {"eV_against_the_top_on_the_structures_mesh": -0.14, "parting_C7–H8_Å": 1.19, "bonded": "C to 2 Al; N to 1 Al; H to 1 Al"}, "top": {"eV_against_the_top_on_the_structures_mesh": 0.0, "parting_C7–H8_Å": 1.59, "bonded": "C to 2 Al; N to 1 Al; H to 1 Al"}, "after": {"eV_against_the_top_on_the_structures_mesh": -0.3, "parting_C7–H8_Å": 2.61, "bonded": "C to 2 Al; N to 1 Al; H to 1 Al"}}, "at_the_top": {"bonds_to_the_slab_Å": {"C5–Al(s)": [2.02, 2.15], "N6–Al(s)": [1.99], "H8–Al(s)": [1.69]}, "own_bonds_Å": {"C1–C5": 1.53, "C5–N6": 1.47, "N6–C7": 1.35, "C7–C9": 1.51, "C7–C13": 1.5}, "bader_charge_e": -2.13, "bader_charges_e": {"C1": 0.02, "C5": -0.83, "N6": -1.33, "C7": 0.49, "C9": 0.03, "C13": 0.02}, "work_function_eV": {"clean": 4.22, "with_it": 3.63}, "largest_move_of_a_slab_atom_Å": 0.31, "wavenumbers_cm-1": "546i 89 118 128 156 175 192 213 250 256 325 355 406 421 463 630 689 730 795 891 915 964 996 1012 1042 1066 1092 1228 1325 1344 1346 1356 1399 1409 1410 1430 1443 1452 1524 2889 2913 2938 2943 2967 2969 3003 3008 3032", "structure_Å": "C1 0.00 0.00 2.80; H2 -0.34 -0.92 3.31; H3 -0.90 0.55 2.49; H4 0.50 0.63 3.56; C5 0.84 -0.35 1.57; N6 1.85 -1.39 1.78; C7 2.90 -1.16 2.60; H8 3.96 -0.42 1.66; C9 2.93 -0.03 3.60; H10 2.58 0.91 3.15; H11 3.95 0.11 3.97; H12 2.28 -0.27 4.46; C13 3.70 -2.36 3.02; H14 3.63 -3.18 2.30; H15 4.76 -2.11 3.17; H16 3.30 -2.74 3.98; Al(s) -0.25 -0.94 -0.03; Al(s) 1.39 1.18 0.17; Al(s) 2.14 -2.45 0.12; Al(s) 3.93 -0.17 -0.01"}}, "run_times": ["a search for a fragment's poses with the learned potential PET-MAD (100 atoms): 720 s on 16 vCPUs (AMD EPYC).", "a search for a step's saddles with the learned potential PET-MAD (100 atoms): 1,162 s on 16 vCPUs (AMD EPYC).", "rev-vdW-DF2 search for a saddle and its ends in our DFT code, with the learned potential PET-MAD choosing the steps (100 atoms): 592 s on 16 vCPUs (AMD EPYC).", "rev-vdW-DF2 relaxation of a slab in our DFT code (84 atoms): 53 s on 16 vCPUs (Intel Xeon).", "rev-vdW-DF2 single point on a slab in our DFT code, with a search for lower electronic states, 3 runs (84 to 100 atoms): 37 to 256 s each on 16 vCPUs (AMD EPYC, Intel Xeon).", "r²SCAN+rVV10 single point on a slab in our DFT code, with a search for lower electronic states, 2 runs (84 to 100 atoms): 130 to 342 s each on 16 vCPUs (AMD EPYC, Intel Xeon).", "optB88-vdW single point on a slab in our DFT code, with a search for lower electronic states, 2 runs (84 to 100 atoms): 42 to 73 s each on 16 vCPUs (AMD EPYC, Intel Xeon).", "RPBE single point on a slab in our DFT code, with a search for lower electronic states, 2 runs (84 to 100 atoms): 44 to 85 s each on 16 vCPUs (Intel Xeon).", "searches for saddles and their ends with a learned potential, and not DFT (100 atoms): 18 s on one shared H100.", "rev-vdW-DF2 force constants of an adsorbate by finite differences in our DFT code, 3 runs (100 atoms): 502 to 1,438 s each on 16 vCPUs (Intel Xeon)."]}